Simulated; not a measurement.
{"formula": "Rh2FeSn", "space_group": "I4/mmm", "property": "relaxed structure and ground state", "method": {"name": "LAK", "program": "VASP 6.6.1", "in_general": "The crystal is relaxed with density functional theory in VASP, a plane-wave PAW code, using LAK, a meta-GGA functional, with spin. DFT starts from a learned potential's guess (PET-MAD or PET-OMat) where that lies near the starting structure, and from the starting structure too where the guess goes far. A few collinear magnetic orders are tried wherever a moment survives, and the relaxation keeps the starting symmetry unless such an order lowers it. All this is at 0 K, for perfectly ordered crystals, without zero-point energy, spin–orbit coupling, a Hubbard U or long-range dispersion forces. VASP gives the energies, forces and stresses, and our own optimiser moves the atoms and the cell, with the stress corrected for the finite cutoff."}, "values": {"volume_Å3_per_atom": 15.75, "density_g_per_cm3": 10.02, "formation_energy_eV_per_atom": -0.354, "band_gap_eV": 0.0, "magnetic_order": "ferromagnetic", "net_spin_moment_μB_per_formula_unit": 4.23, "largest_atomic_spin_moment_μB": 3.5}, "structure": {"cell": {"a": 4.217, "c": 7.086}, "sites": [["Rh", "4d", 0, 0.5, 0.25], ["Fe", "2a", 0, 0, 0], ["Sn", "2b", 0, 0, 0.5]], "relaxed_in": "LAK", "starting_structure": "a calculated one from the Materials Project", "before_relaxation": {"space_group": "I4/mmm", "cell": {"a": 4.131, "c": 7.022}, "sites": [["Rh", "4d", 0, 0.5, 0.25], ["Fe", "2a", 0, 0, 0], ["Sn", "2b", 0, 0, 0.5]]}}, "notes_on_the_results": {"notes": ["Relaxed Rh₂FeSn: space group I4/mmm, 4 atoms in the primitive cell, 15.75 Å³ per atom, 10.02 g/cm³", "Neighbours: Rh has 4 Fe at 2.75 Å, 4 Sn at 2.75 Å and 4 Rh at 2.98 Å [cuboctahedron]. Fe has 8 Rh at 2.75 Å and 4 Sn at 2.98 Å [cuboctahedron]. Sn has 8 Rh at 2.75 Å and 4 Fe at 2.98 Å [cuboctahedron].", "Formation energy: −0.354 eV per atom, from fcc Rh (space group Fm-3m), ferromagnetic bcc Fe (space group Im-3m) and grey Sn (space group Fd-3m).", "Magnetism: ferromagnetic, with a net moment of 4.23 μB per formula unit (μ₀M = 0.782 T). The moments within atomic spheres, whose radii are about 0.4 of each atom's shortest bond and so grow with it, are Rh 0.51, Fe 3.50 μB.", "This is the lowest state found from nine collinear starts. On the structure relaxed from parallel spins, rougher runs with fewer k-points give the states these energies in meV per Fe, by the share of Fe–Fe pairs that are opposed: parallel, 0; none at 4.22 Å, half at 4.64 Å and all at 7.10 Å, +82; 1/4 at 4.22 Å, 1/4 at 4.64 Å and half at 7.10 Å, +101; all at 4.22 Å, half at 4.64 Å and all at 7.10 Å, +155. With each relaxed and with the full k-points, the best other state of short period (half at 4.22 Å, half at 4.64 Å and all at 7.10 Å) lies 175 meV per Fe higher. An order that turns over less often, as with two layers up and two down, or unevenly, as with one spin in four, lies closer to parallel spins, at +79 meV per Fe with the full k-points, but isn't counted as the best other state. At least one more order whose period is longer than the shortest in its direction lies closer too, and isn't counted either. The list leaves out further states, from +189 up.", "Band gap (LAK): none, so it is a metal. The density of states at the Fermi level, averaged over about 0.1 eV, is 0.28 per eV per atom. Its spin polarisation is 9%, in favour of the minority spin."]}, "run_times": {"this_calculation": ["VASP, LAK single point, 7 runs (light settings): from 57 s (4 atoms, 75 k-points, spin-polarised) to 15 min (8 atoms, 216 k-points, spin-polarised) on 4 vCPUs (Intel Xeon), summing to 31 min.", "VASP, LAK single point, 7 runs (spin-polarised): from 6.4 min (8 atoms, 256 k-points, light settings) to 38 min (16 atoms, 128 k-points, light settings) on 16 vCPUs, summing to 2.5 h.", "The learned potential PET-OMat, finite-difference Hessian to precondition DFT's relaxation, 8 runs: from 8 s (8 atoms) to 15 s (16 atoms) on 4 vCPUs (AMD EPYC), summing to 89 s.", "VASP, LAK relaxation, 7 runs (spin-polarised): from 5.8 min (4 atoms, 7×7×7 k-mesh, 4 steps) to 94 min (16 atoms, 196 k-points, 4 steps) on 16 vCPUs (AMD EPYC), summing to 4.1 h.", "VASP, LAK relaxation (8 atoms, 405 k-points, spin-polarised, 3 steps): 20 min on 32 vCPUs (Intel Xeon).", "VASP, LAK single point with band energies (4 atoms, 2,025 k-points, bands at 199 k-points, spin-polarised): 10 min on 16 vCPUs (AMD EPYC).", "Together these used 121 vCPU-hours."]}}